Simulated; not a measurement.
{"formula": "Nb2C", "space_group": "Pnma", "property": "relaxed structure and ground state", "method": {"name": "rev-vdW-DF2", "program": "VASP 6.6.1", "in_general": "The crystal is relaxed with density functional theory in VASP, a plane-wave PAW code, using rev-vdW-DF2, a nonlocal van der Waals functional, with spin. DFT starts from a learned potential's guess (PET-MAD or PET-OMat) where that lies near the starting structure, and from the starting structure too where the guess goes far. A few collinear magnetic orders are tried wherever a moment survives, and the relaxation keeps the starting symmetry unless such an order lowers it. All this is at 0 K, for perfectly ordered crystals, without zero-point energy, spin–orbit coupling or a Hubbard U. VASP gives the energies, forces and stresses, and our own optimiser moves the atoms and the cell, with the stress corrected for the finite cutoff.", "caveats": ["This is the form with its C ordered in Pnma. Other orderings have been reported."]}, "structure": {"cell": {"a": 10.938, "b": 3.088, "c": 4.965}, "sites": [["Nb", "4c", 0.0455, 0.25, 0.2467], ["Nb", "4c", 0.2036, 0.25, 0.7345], ["C", "4c", 0.3754, 0.25, 0.4907]], "relaxed_in": "rev-vdW-DF2", "starting_structure": "a calculated one from the Materials Project", "before_relaxation": {"space_group": "Pnma", "cell": {"a": 11.036, "b": 3.106, "c": 4.992}, "sites": [["Nb", "4c", 0.0463, 0.25, 0.2464], ["Nb", "4c", 0.203, 0.25, 0.7335], ["C", "4c", 0.3755, 0.25, 0.4896]]}}, "values": {"volume_Å3_per_atom": 13.98, "density_g_per_cm3": 7.84, "formation_energy_eV_per_atom": -0.55, "band_gap_eV": 0.0, "magnetic_order": "none"}, "notes_on_the_results": {"notes": ["Relaxed Nb₂C: space group Pnma, 12 atoms in the primitive cell, 13.98 Å³ per atom, 7.84 g/cm³", "Neighbours: Nb1 has 3 C (2 at 2.18 and 1 at 2.20 Å) and 12 Nb at 2.98 to 3.15 Å. Nb2 has 3 C (2 at 2.18 and 1 at 2.24 Å) and 12 Nb at 2.98 to 3.15 Å. C has 6 Nb (4 at 2.18, 1 at 2.20 and 1 at 2.24 Å) [CNb₆ octahedron].", "Formation energy: −0.550 eV per atom, from bcc Nb (space group Im-3m) and graphite (space group P6_3/mmc).", "Magnetism: no moments. No lower state came from starting with parallel spins.", "Band gap (rev-vdW-DF2): none, as the valence and conduction bands overlap, by at least 0.62 eV. The density of states at the Fermi level, averaged over about 0.1 eV, is 0.27 per eV per atom."]}, "run_times": {"this_calculation": ["VASP, rev-vdW-DF2 single point, 4 runs (12 atoms): from 81 s (140 k-points, light settings) to 3.1 min (30 k-points, spin-polarised, light settings) on 16 vCPUs, summing to 8.5 min.", "The learned potential PET-OMat, finite-difference Hessian to precondition DFT's relaxation, 2 runs (12 atoms): 8 s each on 4 vCPUs (Intel Xeon).", "VASP, rev-vdW-DF2 relaxation, 2 runs (12 atoms): 6.7 min (112 k-points, 5 steps) and 9.2 min (288 k-points, 3 steps) on 16 vCPUs (Intel Xeon).", "VASP, rev-vdW-DF2 single point with band energies (12 atoms, 264 k-points, bands at 635 k-points): 12 min on 16 vCPUs (AMD EPYC).", "Together these used 9.7 vCPU-hours."]}}